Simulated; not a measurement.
{"formula": "Ba4Bi3ZnO12", "space_group": "Im-3m", "property": "Bader charges", "method": {"name": "r²SCAN, with Bader's analysis of the density", "program": "our DFT code", "known_error": "In our tests on over 100 crystals, our DFT code's and VASP's mean charges of an element differed by 0.01 e in the median, and by about 0.3 e at most, in perchlorates, where our DFT code's match a calculation with all the electrons."}, "notes": ["A Bader charge is not an oxidation state: in a salt it's usually smaller, and in an alloy it also counts how the atoms share the space.", "Our own script averages the atoms' charges, and gives any maximum of the density on a bond between two like atoms of a non-metal or metalloid to those atoms.", "Electrons between the atoms, as in an electride, count as an atom's unless the density has a maximum there.", "The values leave out spin–orbit coupling."], "caution": "The crystal's structure or ground state is in some doubt; see the notes after the results.", "values": {"mean_charges_e": {"Ba": 1.61, "Bi": 2.45, "Zn": 1.4, "O": -1.27}, "mean_basin_volumes_Å3": {"Ba": 23.2, "Bi": 12.6, "Zn": 9.2, "O": 13.9}}, "structure": {"cell": {"a": 8.498}, "sites": [["Ba", "8c", 0.25, 0.25, 0.25], ["Bi", "6b", 0, 0.5, 0.5], ["Zn", "2a", 0, 0, 0], ["O", "12d", 0.25, 0, 0.5], ["O", "12e", 0.2523, 0, 0]], "relaxed_in": "r²SCAN", "starting_structure": "a calculated one from the Alexandria database"}, "ground_state": {"method": "r²SCAN", "program": "our DFT code", "energy_above_hull_meV_per_atom": 0, "magnetic_order": "none"}, "notes_on_the_results": {"notes": ["The remaining notes are on the crystal's structure and ground state.", "By the formula's charges, its Bi has a partly filled s shell, so in the real crystal those ions may split into two valences and open a gap. In our tests BaBiO₃, SrBiO₃ and BiO₂ were metals with one Bi site, but had gaps in lower forms with two."]}, "run_times": {"this_property": ["Our DFT code, r²SCAN single point with Bader charges (20 atoms, 7×7×7 k-mesh): 22 s on 4 vCPUs (AMD EPYC)."]}}